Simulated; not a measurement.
{"formula": "ScCrIr4Ga2", "space_group": "P4/mmm", "property": "electric field gradients and quadrupole couplings", "method": {"name": "r²SCAN", "program": "dft", "known_error": "These runs use the DFT code's usual PAW data, as the ground state did."}, "notes": ["The gradients are for atoms at rest. Vzz is the tensor's principal value of largest size. A coupling is the size of eQVzz/h, for the isotope's tabulated quadrupole moment Q (Stone, IAEA, INDC(NDS)-0833, 2021). A site's number counts its element's sites in the structure's order.", "Spin–orbit coupling is left out, which can move the gradients at and beside Ir. In our tests it moved some heavy elements' by next to nothing, and Bi's in Bi₂Se₃ by over half.", "The gradients are those of the magnetic state, whose order, uneven filling of the orbitals or slight distortion can give a site a gradient or an asymmetry that the structure's symmetry forbids. Where it makes a site's atoms differ, the largest is given. An NQR line leaves out the hyperfine field of that order, which would split it.", "The remaining notes are on the crystal's structure and ground state.", "r²SCAN can give a metal moments that are too large, or that the real one lacks, and can choose the wrong order."], "caution": "Some of these results are doubtful; see the notes after them.", "values": {"sites": {"Sc": {"Vzz_1e21_V_per_m2": -0.83, "asymmetry": 0.0, "isotope": "45Sc", "quadrupole_coupling_size_MHz": 4.39, "highest_NQR_line_MHz": 0.942}, "Cr": {"Vzz_1e21_V_per_m2": -0.12, "asymmetry": 0.0, "isotope": "53Cr", "quadrupole_coupling_size_MHz": 0.42, "highest_NQR_line_MHz": 0.21}, "Ir": {"Vzz_1e21_V_per_m2": 14.3, "asymmetry": 0.03, "Vzz_axis": "along c", "isotope": "191Ir", "quadrupole_coupling_size_MHz": 283, "highest_NQR_line_MHz": 141}, "Ga1": {"Vzz_1e21_V_per_m2": -1.33, "asymmetry": 0.0, "isotope": "69Ga", "quadrupole_coupling_size_MHz": 5.48, "highest_NQR_line_MHz": 2.74}, "Ga2": {"Vzz_1e21_V_per_m2": 0.27, "asymmetry": 0.0, "isotope": "69Ga", "quadrupole_coupling_size_MHz": 1.12, "highest_NQR_line_MHz": 0.559}}}, "structure": {"cell": {"a": 4.176, "c": 6.614}, "sites": [["Sc", "1a", 0, 0, 0], ["Cr", "1d", 0.5, 0.5, 0.5], ["Ir", "4i", 0, 0.5, 0.2663], ["Ga", "1b", 0, 0, 0.5], ["Ga", "1c", 0.5, 0.5, 0]], "relaxed_in": "r²SCAN", "starting_structure": "a calculated one from the Open Quantum Materials Database"}, "ground_state": {"method": "r²SCAN", "program": "dft", "energy_above_hull_meV_per_atom": 0, "magnetic_order": "antiferromagnetic"}, "notes_on_the_results": {"notes": ["By Löwdin's projections in the DFT code, Ir's d orbitals hold 8.07 electrons, and dxy + dx²−y² − (dxz + dyz)/2 − dz² is −0.08, with z along the axis of Vzz. These counts move charge from anions to cations, so they compare only between sites with like neighbours, and to about 0.03 electron. A positive imbalance makes Vzz more positive, but uneven p orbitals, which aren't counted, often outweigh it.", "The gradient at Ir is less sure than the known error says.", "At Sc, Cr, Ga1 and Ga2, a coarser mesh of k-points may change the gradient by up to a quarter, or by 0.04 × 10²¹ V/m² where it is small."]}, "run_times": {"this_property": ["r²SCAN single point with electric field gradients (16 atoms, 864 k-points, spin-polarised): 2.4 min on 16 vCPUs (Intel Xeon).", "r²SCAN single point with electric field gradients on a coarser k-mesh as a check (16 atoms, 392 k-points, spin-polarised): 3.4 min on 4 vCPUs (Intel Xeon).", "r²SCAN single point (16 atoms, 392 k-points, spin-polarised): 35 s on 16 vCPUs (AMD EPYC).", "Together these used 61 vCPU-minutes."]}}